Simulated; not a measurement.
{"formula": "CaHfGe2O7", "space_group": "C2", "property": "refractive index and optical absorption", "method": {"name": "r²SCAN by independent particles, moved to HSE06's gap, without excitons, local fields, phonons or spin–orbit coupling", "program": "dft", "known_error": "In our tests on 54 crystals with direct gaps over 1.2 eV, it missed the refractive index measured below the gap by 3% on average, while Abbe numbers were about a quarter too high, and absorption near the edge was often only half the measured."}, "notes": ["The remaining notes are on the crystal's structure and ground state.", "The gap in r²SCAN is typically 20 to 30% too narrow, by our tests."], "structure": {"cell": {"a": 6.995, "b": 8.765, "c": 4.871, "beta": 101.55}, "sites": [["Ca", "2a", 0, 0, 0], ["Hf", "2a", 0, 0.6055, 0], ["Ge", "4c", 0.2196, 0.2814, 0.42], ["O", "2b", 0, 0.2098, 0.5], ["O", "4c", 0.1109, 0.7907, 0.2673], ["O", "4c", 0.1874, 0.4514, 0.2303], ["O", "4c", 0.2299, 0.6336, 0.7959]], "relaxed_in": "r²SCAN", "starting_structure": "a calculated one from the Open Quantum Materials Database"}, "values": {"refractive_index_at_long_wavelengths": 1.78, "electronic_permittivity": 3.18, "refractive_index_at_589_nm": 1.8, "refractive_index_at_589_nm_by_polarisation": {"at 18° from c": 1.78, "along b": 1.81, "at 30° from a": 1.82}, "birefringence_at_long_wavelengths": 0.035, "birefringence_at_589_nm": 0.037, "abbe_number": 52, "onset_of_direct_absorption_at_1_per_μm_eV": 5.97, "onset_above_band_gap_eV": 0.08, "onset_of_direct_absorption_at_10_per_μm_eV": 6.9, "direct_absorption_at_589_nm_per_μm": 0, "efficiency_of_an_ideal_solar_cell_0.5_μm_thick_by_direct_absorption_percent": 0.0}, "ground_state": {"method": "r²SCAN", "program": "dft", "energy_above_hull_meV_per_atom": 0, "magnetic_order": "none"}, "notes_on_the_results": {"notes": ["Every transition is moved up by 1.15 eV, which makes the least direct gap 5.89 eV, as in HSE06. That is also its band gap.", "The transition across r²SCAN's least direct gap, at Γ, is allowed: its Kane energy 2|p|²/m is 1.64 eV, as a mean over polarisations.", "Some polarisation reaches 1 per μm at 5.90 eV, and at 6.36 eV all of them do, a spread of 0.46 eV. The first polarisation lies at 37° from a and the last at 48° from c, 89° apart.", "Up to 13 eV, the mean ε₂, smoothed, has peaks of 4.5 at 8.5 eV and 3.7 at 11.4 eV.", "The onsets share the error of HSE06's gap. In our tests on crystals other than halides to which it gave 4 to 6 eV, HSE06 missed 14 measured band gaps by 0.4 eV on average, nearly always too narrow, and 28 edges of absorption by as much, either way."]}, "run_times": {"this_property": ["HSE06 single point with band energies (11 atoms, 36 k-points, bands at 4 k-points): 16 s on 16 vCPUs (AMD EPYC).", "r²SCAN single point with independent-particle optics, 2 runs (11 atoms, 120 k-points): 25 s (1 k-point for the optics, 31 empty bands) and 4.7 min (43 empty bands) on 4 vCPUs (AMD EPYC).", "Together these used 25 vCPU-minutes."]}}